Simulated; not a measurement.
{"formula": "Zr2OsPdSb2", "space_group": "I-42d", "property": "spin–orbit splittings at the band edges", "method": {"name": "r²SCAN with spin–orbit coupling", "program": "dft", "known_error": "In our tests on 11 semiconductors with no atom heavier than tellurium, r²SCAN's split-off energies were typically 5% under the measured ones (in Carrier and Wei, arXiv:cond-mat/0403409), while its gaps are usually too narrow, and its spin splittings have had only one test against measurement (Sakano et al., arXiv:1205.3005)."}, "notes": ["The bands, and so the gap, were made self-consistent with spin–orbit coupling, with no atom moved.", "Coordinates of k are in the reciprocal axes of the conventional cell."], "caution": "The crystal's structure or ground state is in some doubt; see the notes after the results.", "structure": {"cell": {"a": 6.352, "c": 12.684}, "sites": [["Zr", "8d", 0.2471, 0.25, 0.125], ["Os", "4a", 0, 0, 0], ["Pd", "4b", 0, 0, 0.5], ["Sb", "8d", 0.7566, 0.25, 0.125]], "relaxed_in": "r²SCAN", "starting_structure": "a calculated one from the Open Quantum Materials Database"}, "values": {"r²SCAN_gap_without_the_coupling_eV": 1.03, "r²SCAN_gap_with_the_coupling_eV": 0.96, "valence_top_at": "Γ", "conduction_bottom_at": "near k = (0, 0, 0.67)", "valence_spin_splitting_meV": 0, "valence_spin_splitting_coefficient_α_eV_Å": "under 0.05", "conduction_spin_splitting_meV": 0}, "ground_state": {"method": "r²SCAN", "program": "dft", "energy_above_hull_meV_per_atom": 0, "magnetic_order": "none"}, "notes_on_the_results": {"notes": ["Without the coupling, neither edge is a threefold level that lies clear of the other bands, so no split-off energy is given.", "Spins at the valence edge: the band's two branches lie within 1 meV of each other. Near Γ they have no splitting that is linear in k, or one with a coefficient under 0.05 eV Å. The fit gives about 0.029, which is too small to be resolved here.", "Spins at the conduction edge: the band's two branches lie within 1 meV of each other. The edge lies 0.165 Å⁻¹ from the zone-boundary point k = (0, 0, 1), where time reversal makes them meet, and 73 meV lower than the band there. That is more than the splitting, so the edge has been moved by something else, and no linear coefficient describes it.", "The remaining notes are on the crystal's structure and ground state.", "Without spin–orbit coupling, a narrow gap in r²SCAN of a compound of Sb, Te, Hg or Tl can be too wide as well as too narrow."]}, "run_times": {"this_property": ["r²SCAN+SOC single point with band energies (12 atoms, 36 k-points, with a search for the band edges over many further k-points): 72 s on 16 vCPUs (Intel Xeon)."]}}